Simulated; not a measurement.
{"formula": "Ca3Au3In", "space_group": "Pnma", "property": "surface energy and work function", "of": {"face": "(1 0 1)", "terminations": ["Ca, with Ca at 0.56 Å and Au2In at 1.46 Å beneath it as cut", "Ca, with Ca at 0.11 Å and In at 0.29 Å beneath it as cut"]}, "method": {"name": "r²SCAN on a slab", "program": "dft", "known_error": "In our r²SCAN tests, work functions were 0.2 eV too low on average and up to 0.7 (37 faces of 16 crystals), and five elements' mean surface energies within 21% of measurement; compounds' are untested."}, "notes": ["The surface stress is rough: in our test on one face of a metal, it went from 0.8 to 1.9 N/m with the mesh and the thickness.", "The cut breaks 15.0 Ca–Au (3.01 to 3.22 Å), 10.4 Ca–Ca (3.65 to 3.86 Å), 6.9 Ca–In (3.37 to 3.59 Å) and 3.5 Au–In (2.82 to 2.92 Å) bonds per nm², for the two new faces together.", "The slab's two sides differ, so its energy and stress are their means, and any pair of numbers is in the order of the terminations.", "The slab is bare and stoichiometric. A learned potential (PET-OMat) chose its cut and starting positions, from which r²SCAN relaxed it, with its middle held. A reconstruction may have been missed, and no other thickness was tried.", "The values leave out spin–orbit coupling."], "values": {"mean_surface_energy_J_per_m2": 0.79, "work_function_eV": [2.79, 3.0], "mean_tensile_surface_stress_averaged_over_directions_N_per_m": 0.7, "outer_atoms_move_out_from_slab_middle_A": [{"Ca": -0.12}, {"Ca": 0.08}]}, "structure": {"cell": {"a": 16.658, "b": 4.577, "c": 8.961}, "sites": [["Ca", "4c", 0.0563, 0.25, 0.2495], ["Ca", "4c", 0.1333, 0.25, 0.8686], ["Ca", "4c", 0.3441, 0.25, 0.0245], ["Au", "4c", 0.0298, 0.25, 0.5845], ["Au", "4c", 0.2385, 0.25, 0.3254], ["Au", "4c", 0.452, 0.25, 0.532], ["In", "4c", 0.2923, 0.25, 0.6351]], "relaxed_in": "r²SCAN", "starting_structure": "a calculated one from the Materials Project", "slab": {"atoms": 56, "thickness_A": 15.8, "surface_cell": {"a": 4.58, "b": 18.92, "gamma": 90.0}}}, "ground_state": {"method": "r²SCAN", "program": "dft", "energy_above_hull_meV_per_atom": 0, "magnetic_order": "none"}, "notes_on_the_results": {"notes": ["Another cut of this face gives 0.81 J/m², as the mean of its two sides.", "Another cut of this face gives 0.84 J/m²."]}, "run_times": {"this_property": ["The learned potential PET-OMat, first guess at the structure, which DFT may not use (28 atoms): 8 s on 4 vCPUs (AMD EPYC).", "The learned potential PET-OMat, screening and relaxations of candidate slabs, 4 runs: from 69 s (at most 112 atoms, 1 face) to 5.7 min (at most 112 atoms, 12 faces) on 16 vCPUs (AMD EPYC), summing to 10 min.", "r²SCAN relaxation in a fixed cell, 8 runs (cell with vacuum): from 58 s (28 atoms, 40 k-points, 4 steps) to 3.7 min (56 atoms, 16 k-points, 5 steps) on 16 vCPUs (AMD EPYC), summing to 16 min.", "r²SCAN single point, 11 runs: from 65 s (28 atoms, 84 k-points, cell with vacuum) to 2.5 min (56 atoms, 48 k-points, cell with vacuum) on 16 vCPUs (AMD EPYC), summing to 19 min.", "Together these used 12 vCPU-hours.", "These runs were for 8 cuts of its faces together."]}}